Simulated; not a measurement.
{"formula": "AgBF4", "space_group": "Cmcm", "property": "refractive index and optical absorption", "method": {"name": "r²SCAN by independent particles, moved to HSE06's gap, without excitons, local fields, phonons or spin–orbit coupling", "program": "dft", "known_error": "In our tests on 54 crystals with direct gaps over 1.2 eV, it missed the refractive index measured below the gap by 3% on average, while Abbe numbers were about a quarter too high, and absorption near the edge was often only half the measured."}, "notes": ["The onsets rest on HSE06's gap, which is too narrow in such halides, and leave out excitons, which lower a real edge and so take back part of that error. In our tests on five, that gap lay from 1.5 eV under the measured edge of absorption to 0.3 above it.", "The remaining notes are on the crystal's structure and ground state.", "r²SCAN puts Cu's and Ag's filled d levels too high, so such a compound's gap is typically 1 to 2 eV too narrow, and can close."], "caution": "Some of these results are doubtful; see the notes after them.", "values": {"refractive_index_at_long_wavelengths": 1.44, "electronic_permittivity": 2.06, "refractive_index_at_589_nm": 1.44, "refractive_index_at_589_nm_by_polarisation": {"along a": 1.44, "along b": 1.45, "along c": 1.44}, "birefringence_at_long_wavelengths": 0.011, "birefringence_at_589_nm": 0.011, "abbe_number": 95, "onset_of_direct_absorption_at_1_per_μm_eV": 6.02, "onset_above_band_gap_eV": 0.71, "onset_of_direct_absorption_at_10_per_μm_eV": 9.3, "direct_absorption_at_589_nm_per_μm": 0, "efficiency_of_an_ideal_solar_cell_0.5_μm_thick_by_direct_absorption_percent": 0.0}, "structure": {"cell": {"a": 6.994, "b": 6.365, "c": 7.198}, "sites": [["Ag", "4c", 0, 0.1595, 0.25], ["B", "4c", 0, 0.6572, 0.25], ["F", "8f", 0, 0.2135, 0.5924], ["F", "8g", 0.1624, 0.5275, 0.25]], "relaxed_in": "r²SCAN", "starting_structure": "a calculated one from the Open Quantum Materials Database"}, "ground_state": {"method": "r²SCAN", "program": "dft", "energy_above_hull_meV_per_atom": 12, "magnetic_order": "none"}, "notes_on_the_results": {"notes": ["Every transition is moved up by 1.64 eV, which makes the least direct gap 5.43 eV, as in HSE06. The band gap in HSE06 is 5.32 eV, and without phonons nothing is absorbed between the two.", "The transition across r²SCAN's least direct gap, at Γ, is weak: its Kane energy 2|p|²/m is 0.01 eV, as a mean over polarisations (0.00 along a, 0.04 along b and 0.00 along c). That is summed over the 2 transitions within about 0.03 eV of the lowest. No transition at that point up to 3.0 eV higher has a mean Kane energy of 1 eV.", "Direct absorption that is under 1 per μm, but can still matter in a thick piece, begins at the least direct gap of 5.43 eV.", "Some polarisation reaches 1 per μm at 5.91 eV, and at 6.22 eV all of them do, a spread of 0.30 eV. By axis, it is first reached at 5.91 eV along a, 6.22 eV along b and 6.08 eV along c.", "Up to 12 eV, the mean ε₂, smoothed by 0.1 eV, has peaks of 0.19 at 7.7 eV and 1.5 at 11.4 eV.", "Spin–orbit coupling, which is left out, narrows the least direct gap by 0.15 eV, and may move the onsets by as much.", "The remaining notes are on the crystal's structure and ground state.", "The crystal's relaxation moved far from the starting structure.", "The crystal lies 12 meV per atom above another structure of this formula, a measured one (COD 1509210) in space group Pnma."]}, "run_times": {"this_property": ["HSE06 single point with band energies (12 atoms, 32 k-points, bands at 1 k-point): 12 s on 16 vCPUs (Intel Xeon).", "r²SCAN single point with independent-particle optics (12 atoms, 108 k-points, 86 bands, k·p interpolation between the k-points): 74 s on 4 vCPUs (Intel Xeon).", "r²SCAN single point with independent-particle optics (12 atoms, 108 k-points, 1 k-point for the optics, 21 empty bands): 23 s on 4 vCPUs (Intel Xeon).", "Together these used 9.7 vCPU-minutes."]}}